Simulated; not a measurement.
{"formula": "LaY5P6", "space_group": "C2/m", "property": "electric field gradients and quadrupole couplings", "method": {"name": "r²SCAN", "program": "dft", "known_error": "In our tests on 74 crystals, 83 quadrupole couplings of various elements lay typically 10% from the measured ones, and within 25% four times in five, though small ones can be far off."}, "notes": ["The gradients are for atoms at rest. Vzz is the tensor's principal value of largest size. A coupling is the size of eQVzz/h, for the isotope's tabulated quadrupole moment Q (Stone, IAEA, INDC(NDS)-0833, 2021). A site's number counts its element's sites in the structure's order."], "structure": {"cell": {"a": 7.046, "b": 12.203, "c": 7.042, "beta": 109.5}, "sites": [["La", "2a", 0, 0, 0], ["Y", "2d", 0, 0.5, 0.5], ["Y", "4g", 0, 0.333, 0], ["Y", "4h", 0, 0.1656, 0.5], ["P", "4i", 0.2562, 0, 0.7457], ["P", "8j", 0.2446, 0.3295, 0.7453]], "relaxed_in": "r²SCAN", "starting_structure": "a calculated one from the Alexandria database"}, "values": {"sites": {"La": {"Vzz_1e21_V_per_m2": 0.14, "asymmetry": 0.66, "Vzz_axis": "at 47° to its shortest bond (to P)", "isotope": "139La", "quadrupole_coupling_size_MHz": 0.678, "highest_NQR_line_MHz": 0.139}, "Y1": {"Vzz_1e21_V_per_m2": -2.6, "asymmetry": 0.06}, "Y2": {"Vzz_1e21_V_per_m2": 0.09, "asymmetry": 0.18}, "Y3": {"Vzz_1e21_V_per_m2": 1.32, "asymmetry": 0.01}, "P1": {"Vzz_1e21_V_per_m2": -1.04, "asymmetry": 0.2}, "P2": {"Vzz_1e21_V_per_m2": -1.03, "asymmetry": 0.1}}}, "ground_state": {"method": "r²SCAN", "program": "dft", "energy_above_hull_meV_per_atom": 16, "magnetic_order": "none"}, "notes_on_the_results": {"notes": ["At Y1, Y2, Y3, P1 and P2, a coarser mesh of k-points may change the gradient by up to a quarter, or by 0.04 × 10²¹ V/m² where it is small."]}, "run_times": {"this_property": ["r²SCAN single point with electric field gradients, 2 runs (12 atoms): 11 s (288 k-points) and 16 s (9×9×9 k-mesh) on 16 vCPUs (AMD EPYC)."]}}